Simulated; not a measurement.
{"formula": "KHF2", "space_group": "I4/mcm", "property": "relaxed structure and ground state", "method": {"name": "r²SCAN", "program": "VASP 6.6.1", "in_general": "The crystal is relaxed with density functional theory in VASP, a plane-wave PAW code, using r²SCAN, a meta-GGA functional, with spin. DFT starts from a learned potential's guess (PET-MAD or PET-OMat) where that lies near the starting structure, and from the starting structure too where the guess goes far. A few collinear magnetic orders are tried wherever a moment survives, and the relaxation keeps the starting symmetry unless such an order lowers it. All this is at 0 K, for perfectly ordered crystals, without zero-point energy, spin–orbit coupling, a Hubbard U or long-range dispersion forces. VASP gives the energies, forces and stresses, and our own optimiser moves the atoms and the cell, with the stress corrected for the finite cutoff."}, "structure": {"cell": {"a": 5.607, "c": 6.711}, "sites": [["K", "4a", 0, 0, 0.25], ["H", "4d", 0, 0.5, 0], ["F", "8h", 0.1437, 0.6437, 0]], "relaxed_in": "r²SCAN", "starting_structure": "a measured one from the Crystallography Open Database", "before_relaxation": {"space_group": "I4/mcm", "cell": {"a": 5.67, "c": 6.81}, "sites": [["K", "4a", 0, 0, 0.25], ["H", "4d", 0, 0.5, 0], ["F", "8h", 0.1408, 0.6408, 0]]}}, "values": {"volume_Å3_per_atom": 13.19, "density_g_per_cm3": 2.46, "formation_energy_eV_per_atom": -2.437, "cohesive_energy_eV_per_atom": 3.65, "band_gap_eV": 8.02, "least_direct_gap_eV": 8.08, "magnetic_order": "none"}, "measured": ["Measured at an unlisted temperature: a = 5.670 Å and c = 6.810 Å (Peterson and Levy, The Journal of Chemical Physics, 1952; COD 1009029). The relaxed volume is 3.6% smaller. In the measured cell, the relaxed fractional coordinates put every atom within 0.03 Å of its measured place."], "notes_on_the_results": {"notes": ["Relaxed KHF₂: space group I4/mcm, 8 atoms in the primitive cell, 13.19 Å³ per atom, 2.46 g/cm³", "Neighbours: K has 8 F at 2.73 Å [KF₈ square antiprism]. H has 2 F at 1.14 Å (180° apart). F has 1 H at 1.14 Å and 4 K at 2.73 Å. The shortest K–K distance is 3.36 Å.", "Formation energy: −2.437 eV per atom, from bcc K (space group Im-3m), H₂ molecules and F₂ molecules.", "Cohesive energy: 3.65 eV per atom, from free atoms. The elements' own are K 0.85, H 2.33, F 0.84.", "Magnetism: no moments survive from a start with parallel spins.", "Band gap (r²SCAN): 8.02 eV, indirect, from the zone-boundary point k = (0, 0, 1) to Γ. The least direct gap is 8.08 eV, at Γ. Here k is in the reciprocal axes of the conventional cell."]}, "run_times": {"this_calculation": ["VASP, r²SCAN single point, 2 runs (8 atoms): 53 s (75 k-points, spin-polarised, light settings) and 56 s (192 k-points) on 4 vCPUs (AMD EPYC).", "The learned potential PET-OMat, finite-difference Hessian to precondition DFT's relaxation (8 atoms): 13 s on 4 vCPUs (AMD EPYC).", "VASP, r²SCAN relaxation (8 atoms, 75 k-points, 5 steps): 2.8 min on 4 vCPUs (AMD EPYC).", "VASP, r²SCAN single point with band energies (8 atoms, 5×5×5 k-mesh, bands at 65 k-points): 1.9 min on 4 vCPUs (AMD EPYC).", "Together these used 27 vCPU-minutes."]}}